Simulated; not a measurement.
{"formula": "Tl2HfBr4Cl2", "space_group": "C2/m", "property": "effective masses", "method": {"name": "r²SCAN+rVV10 without spin–orbit coupling or phonons, as the bare bands' conductivity masses, averaged over each edge's carriers at 300 K", "program": "The DFT code and BoltzTraP2 26.3.1", "known_error": "In our tests against HSE06 with spin–orbit coupling, r²SCAN's mean masses were 8% off for the electrons of 12 semiconductors and 13% off for the holes of nine, which were mostly too light."}, "notes": ["A carrier's mass is the harmonic mean over directions.", "The distance to the next band is the least at one k-point, among the states within 0.1 eV of the edge.", "Spin–orbit coupling on its heavy atoms can change the masses markedly.", "Coordinates of k are in the reciprocal axes of the conventional cell.", "The remaining notes are on the crystal's structure and ground state.", "The gap of a halide in r²SCAN+rVV10 is typically 25 to 35% too narrow, by our tests."], "values": {"electron_mass_mₑ": 1.5, "electron_masses_by_direction_mₑ": {"along b": 0.93, "at 17° from c": 1.3, "at 17° from the normal to the bc plane": 6.2}, "electron_density_of_states_mass_mₑ": 1.9, "effective_density_of_conduction_states_at_300_K_per_cm3": 6.3e+19, "conduction_bottom_at": "Γ", "distance_to_the_next_conduction_band_eV": 0.21, "hole_mass_mₑ": 1.2, "hole_masses_by_direction_mₑ": {"along c": 0.82, "along b": 1.0, "normal to the bc plane": 3.4}, "hole_density_of_states_mass_mₑ": 2.1, "effective_density_of_valence_states_at_300_K_per_cm3": 7.7e+19, "valence_top_at": "near k = (1, 0.13, 0)", "distance_to_the_next_valence_band_eV": 0.0}, "structure": {"cell": {"a": 12.177, "b": 7.383, "c": 7.535, "beta": 127.56}, "sites": [["Tl", "4i", 0.2477, 0, 0.731], ["Hf", "2a", 0, 0, 0], ["Br", "8j", 0.0318, 0.249, 0.7879], ["Cl", "4i", 0.2476, 0, 0.2996]], "relaxed_in": "r²SCAN+rVV10", "starting_structure": "a calculated one from the Alexandria database"}, "ground_state": {"method": "r²SCAN+rVV10", "program": "dft", "energy_above_hull_meV_per_atom": 0, "magnetic_order": "none"}, "run_times": {"this_property": ["r²SCAN+rVV10 single point with band energies, 6 runs (9 atoms, 36 k-points): from 4 s (bands at 57 k-points) to 18 s (bands at 320 k-points) on 16 vCPUs, summing to 71 s.", "BoltzTraP2, band interpolation and Boltzmann transport (9 atoms, 8 bands, 645 irreducible k-points): 26 s on 4 vCPUs (Intel Xeon).", "Together these used 21 vCPU-minutes."]}}